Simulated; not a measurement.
{"formula": "CaTe3O8", "space_group": "C2/c", "property": "Bader charges", "method": {"name": "r²SCAN, with Bader's analysis of the density", "program": "our DFT code", "known_error": "In our tests on over 100 crystals, our DFT code's and VASP's mean charges of an element differed by 0.01 e in the median, and by about 0.3 e at most, in perchlorates, where our DFT code's match a calculation with all the electrons."}, "notes": ["Sites are numbered by element in the order of the structure's list, and are given only where an element's atoms differ by 0.05 e or more.", "A Bader charge is not an oxidation state: in a salt it's usually smaller, and in an alloy it also counts how the atoms share the space.", "Our own script averages the atoms' charges, and gives any maximum of the density on a bond between two like atoms of a non-metal or metalloid to those atoms.", "The values leave out spin–orbit coupling.", "The remaining notes are on the crystal's structure and ground state.", "The gap in r²SCAN is typically 20 to 30% too narrow, by our tests."], "structure": {"cell": {"a": 12.578, "b": 5.691, "c": 10.031, "beta": 115.73}, "sites": [["Ca", "4e", 0, 0.4384, 0.25], ["Te", "4a", 0, 0, 0], ["Te", "8f", 0.2162, 0.0878, 0.8581], ["O", "8f", 0.0806, 0.2178, 0.662], ["O", "8f", 0.0988, 0.242, 0.1178], ["O", "8f", 0.1047, 0.0919, 0.4078], ["O", "8f", 0.1843, 0.3955, 0.9103]], "relaxed_in": "r²SCAN", "starting_structure": "a measured one from the Crystallography Open Database"}, "values": {"mean_charges_e": {"Ca": 1.66, "Te": 2.78, "O": -1.25}, "charges_of_unlike_sites_e": {"Te1": 3.42, "Te2": 2.45}, "mean_basin_volumes_Å3": {"Ca": 11.8, "Te": 13.6, "O": 13.6}}, "ground_state": {"method": "r²SCAN", "program": "our DFT code", "energy_above_hull_meV_per_atom": 0, "magnetic_order": "none"}, "notes_on_the_results": {"notes": ["The remaining notes are on the crystal's structure and ground state.", "An estimate puts this formula's other structure higher. It rests on a stored DFT result in our DFT code's r²SCAN+rVV10, shifted by a fit to the scale of our DFT code's r²SCAN. Only the shift depends on a structure that a learned potential relaxed."]}, "run_times": {"this_property": ["Our DFT code, r²SCAN single point with Bader charges (24 atoms, 120 k-points): 12 s on 16 vCPUs (AMD EPYC)."]}}